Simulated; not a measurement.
{"formula": "Sr2RuPdN", "space_group": "P4/mmm", "property": "plasma frequency and Fermi velocity", "method": {"name": "r²SCAN", "program": "The DFT code and BoltzTraP2 26.3.1", "known_error": "In our tests on 28 metals, its plasma frequencies missed the measured ones by 13% in the median and were mostly too high, most of all in the magnets Fe and FeSn, at 1.7 and 2.6 times the measured."}, "notes": ["BoltzTraP2 interpolated the bands from 195 irreducible k-points. The sums over the Fermi surface are at 300 K, without spin–orbit coupling. The plasma frequency is Drude's, unscreened. All electrons are taken to have one mean free path λ, which isn't calculated. Correlations that make electrons heavier are left out."], "structure": {"cell": {"a": 5.339, "c": 3.762}, "sites": [["Sr", "2e", 0, 0.5, 0.5], ["Ru", "1a", 0, 0, 0], ["Pd", "1c", 0.5, 0.5, 0], ["N", "1b", 0, 0, 0.5]], "relaxed_in": "r²SCAN", "starting_structure": "a calculated one from the Alexandria database"}, "values": {"plasma_frequency_eV": 4.58, "rms_fermi_velocity_1e5_m_per_s": 5.34, "resistivity_times_mean_free_path_1e-16_ohm_m2": 13.5, "lowest_plasma_frequency_eV": 3.44, "highest_plasma_frequency_eV": 6.27, "resistivity_times_mean_free_path_along_best_axis_1e-16_ohm_m2": 8.32, "resistivity_times_mean_free_path_along_worst_axis_1e-16_ohm_m2": 19.7}, "ground_state": {"method": "r²SCAN", "program": "dft", "energy_above_hull_meV_per_atom": 118, "magnetic_order": "none"}, "notes_on_the_results": {"notes": ["The plasma frequency is 3.44 eV in the ab plane and 6.27 along c, with a root mean square of 4.58. On their own k-mesh, these sums have 0.60 states per eV and atom at the Fermi level.", "The resistivity times λ is 19.7 × 10⁻¹⁶ Ω m² in the ab plane and 8.32 along c, with a harmonic mean of 13.5."]}, "run_times": {"this_property": ["r²SCAN single point with band energies, 3 runs (5 atoms, 432 k-points): from 10 s (bands at 80 k-points) to 25 s (bands at 320 k-points) on 4 vCPUs (AMD EPYC), summing to 51 s.", "BoltzTraP2, band interpolation and Boltzmann transport, 2 runs (5 atoms, 6 bands): 6 s (195 irreducible k-points) and 7 s (80 irreducible k-points) on 4 vCPUs (Intel Xeon).", "Together these used 4.3 vCPU-minutes."]}}